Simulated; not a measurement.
{"material": "amorphous Si₀.₉Zn₀.₁O₁.₉ on 4H-SiC", "family": "amorphous insulators on GaN and silicon carbide", "design": {"channel": "4H-SiC", "host": "Si", "guest": "Zn", "share": 0.1, "nitrogen": 0}, "what": "one periodic stack of amorphous Si₀.₉Zn₀.₁O₁.₉ and 4H-SiC(0001), with two interfaces", "formula": "Zn4C120H24O84Si154", "method": "Quenched from the melt with the learned potential PET-MAD, and partly relaxed in r²SCAN with the channel's inner planes held. The barriers use this stack's line-up, HSE06 edges for the channel, and dielectric-dependent PBE0 edges for the vibrating glass. The channel is two mirrored halves, whose backs are capped with hydrogen and face each other across a gap.", "check_against_measurements": {"summary": "Barriers for holes were compared with 18 photoemission values from three groups, mostly of simple oxides on GaN. A change of insulator within one group's values was 0.63 eV off, against 1.03 eV for predicting no change, but among the metal oxides alone it was hardly better than predicting no change. Barriers for electrons failed the same check (1.6 eV off, no better than no change), and oxynitrides, the interface's own dipole and the other properties are unchecked.", "properties": {"barrier for holes": {"bar": "missed, with an error in a change of 0.63 eV, where 0.5 was allowed and predicting no change gives 1.03", "least_change_taken_as_resolved": "0.65 eV"}}, "failed": {"barrier for electrons": "an error in a change of 1.63 eV, against a bar of 0.50 and 1.60 for predicting no change"}}, "known_limit": "Against 12 measured cases on GaN and SiC, ten of this method's conduction edges were within about 0.8 eV, as often high as low. MgO's was about 3 eV too low, and that of an oxide of Al and Ti 1.5 eV too high. So a change in the barrier for electrons between insulators was no better than predicting none.", "caveats": ["By our own rule, a cell is partly crystallised if its cations' strongest Bragg peak is over half a perfect crystal's. Glassy ones have 0.15 to 0.4 of it, and some lie between.", "The hybrid's gaps of these glasses can miss those of real films by about 2 eV either way. Silica's is 9.9 eV against a measured 8.9 (Afanas'ev and Stesmans, 2000), and MgO's barriers on GaN are 2.3 eV for holes and 0.1 for electrons, against a measured 1.2 and 2.8 (Supardan and colleagues, 2019)."], "against_photoemission": "This very pair wasn't compared. In the check's SiO₂ on 4H-SiC, the insulator's conduction edge over the channel's valence edge is 0.13 eV above one group's measured value, and the barrier for holes is 0.88 eV above one group's measured value. This design may miss by another amount.", "quench_ps": 13.8, "partly_crystallised": false, "strongest_bragg_peak_of_the_cations": 0.247, "barriers_ev": {"electrons": 1.955, "holes": 3.81}, "r2scan_gap_at_one_k_point_ev": 1.925, "largest_force_left_ev_angstrom": 0.039, "structure_from_learned_potential": {"lattice_angstrom": [[9.228, 5.328, 0.0], [-9.228, 5.328, 0.0], [0.0, 0.0, 46.345]], "sites_fractional": [["Si", 0.0064, 0.5051, 0.5899], ["Si", 0.1745, 0.8437, 0.5912], ["Si", 0.0052, 0.0182, 0.5952], ["Si", 0.1711, 0.345, 0.591], ["Si", 0.3345, 0.6724, 0.5902], ["Si", 0.3375, 0.1727, 0.5899], ["Si", 0.4996, 0.5048, 0.5888], ["Si", 0.6694, 0.8305, 0.5928], ["Si", 0.5046, 0.0096, 0.5906], ["Si", 0.6752, 0.3464, 0.5914], ["Si", 0.8441, 0.6735, 0.5899], ["Si", 0.8358, 0.1727, 0.5916], ["C", 0.1695, 0.675, 0.577], ["C", 0.3382, 0.0063, 0.5763], ["C", 0.171, 0.1762, 0.5788], ["C", 0.3354, 0.5073, 0.576], ["C", 0.5051, 0.8396, 0.5794], ["C", 0.5051, 0.3392, 0.5778], ["C", 0.6725, 0.6692, 0.5772], ["C", 0.834, 0.0021, 0.5795], ["C", 0.6698, 0.1758, 0.5782], ["C", 0.84, 0.5055, 0.5768], ["C", 0.007, 0.8473, 0.5797], ["C", 0.0027, 0.337, 0.5769], ["Si", 0.167, 0.6682, 0.5366], ["Si", 0.3339, 0.0006, 0.5363], ["Si", 0.1665, 0.1679, 0.5374], ["Si", 0.333, 0.5009, 0.5362], ["Si", 0.5011, 0.8345, 0.5374], ["Si", 0.501, 0.3339, 0.5368], ["Si", 0.6679, 0.6674, 0.5367], ["Si", 0.8336, 0.9998, 0.5379], ["Si", 0.6671, 0.1685, 0.5371], ["Si", 0.8342, 0.5002, 0.5364], ["Si", 0.0014, 0.8369, 0.5377], ["Si", 0.0004, 0.3337, 0.5367], ["C", 0.1667, 0.5, 0.5235], ["C", 0.3333, 0.8333, 0.5235], ["C", 0.1667, 1.0, 0.5235], ["C", 0.3333, 0.3333, 0.5235], ["C", 0.5, 0.6667, 0.5235], ["C", 0.5, 0.1667, 0.5235], ["C", 0.6667, 0.5, 0.5235], ["C", 0.8333, 0.8333, 0.5235], ["C", 0.6667, 1.0, 0.5235], ["C", 0.8333, 0.3333, 0.5235], ["C", 0.0, 0.6667, 0.5235], ["C", 0.0, 0.1667, 0.5235], ["Si", 0.1667, 0.5, 0.4827], ["Si", 0.3333, 0.8333, 0.4827], ["Si", 0.1667, 1.0, 0.4827], ["Si", 0.3333, 0.3333, 0.4827], ["Si", 0.5, 0.6667, 0.4827], ["Si", 0.5, 0.1667, 0.4827], ["Si", 0.6667, 0.5, 0.4827], ["Si", 0.8333, 0.8333, 0.4827], ["Si", 0.6667, 1.0, 0.4827], ["Si", 0.8333, 0.3333, 0.4827], ["Si", 0.0, 0.6667, 0.4827], ["Si", 0.0, 0.1667, 0.4827], ["C", 0.1667, 0.6667, 0.469], ["C", 0.3333, 0.0, 0.469], ["C", 0.1667, 0.1667, 0.469], ["C", 0.3333, 0.5, 0.469], ["C", 0.5, 0.8333, 0.469], ["C", 0.5, 0.3333, 0.469], ["C", 0.6667, 0.6667, 0.469], ["C", 0.8333, 0.0, 0.469], ["C", 0.6667, 0.1667, 0.469], ["C", 0.8333, 0.5, 0.469], ["C", 0.0, 0.8333, 0.469], ["C", 0.0, 0.3333, 0.469], ["Si", 0.1667, 0.6667, 0.4283], ["Si", 0.3333, 0.0, 0.4283], ["Si", 0.1667, 0.1667, 0.4283], ["Si", 0.3333, 0.5, 0.4283], ["Si", 0.5, 0.8333, 0.4283], ["Si", 0.5, 0.3333, 0.4283], ["Si", 0.6667, 0.6667, 0.4283], ["Si", 0.8333, 0.0, 0.4283], ["Si", 0.6667, 0.1667, 0.4283], ["Si", 0.8333, 0.5, 0.4283], ["Si", 0.0, 0.8333, 0.4283], ["Si", 0.0, 0.3333, 0.4283], ["C", 1.0, 0.5, 0.4149], ["C", 0.1667, 0.8333, 0.4149], ["C", 0.0, 0.0, 0.4149], ["C", 0.1667, 0.3333, 0.4149], ["C", 0.3333, 0.6667, 0.4149], ["C", 0.3333, 0.1667, 0.4149], ["C", 0.5, 0.5, 0.4149], ["C", 0.6667, 0.8333, 0.4149], ["C", 0.5, 1.0, 0.4149], ["C", 0.6667, 0.3333, 0.4149], ["C", 0.8333, 0.6667, 0.4149], ["C", 0.8333, 0.1667, 0.4149], ["Si", 1.0, 0.5, 0.374], ["Si", 0.1667, 0.8333, 0.374], ["Si", 0.0, 0.0, 0.374], ["Si", 0.1667, 0.3333, 0.374], ["Si", 0.3333, 0.6667, 0.374], ["Si", 0.3333, 0.1667, 0.374], ["Si", 0.5, 0.5, 0.374], ["Si", 0.6667, 0.8333, 0.374], ["Si", 0.5, 1.0, 0.374], ["Si", 0.6667, 0.3333, 0.374], ["Si", 0.8333, 0.6667, 0.374], ["Si", 0.8333, 0.1667, 0.374], ["C", 0.1667, 0.6667, 0.3604], ["C", 0.3333, 0.0, 0.3604], ["C", 0.1667, 0.1667, 0.3604], ["C", 0.3333, 0.5, 0.3604], ["C", 0.5, 0.8333, 0.3604], ["C", 0.5, 0.3333, 0.3604], ["C", 0.6667, 0.6667, 0.3604], ["C", 0.8333, 0.0, 0.3604], ["C", 0.6667, 0.1667, 0.3604], ["C", 0.8333, 0.5, 0.3604], ["C", 0.0, 0.8333, 0.3604], ["C", 0.0, 0.3333, 0.3604], ["H", 0.1667, 0.6667, 0.3373], ["H", 0.3333, 0.0, 0.3373], ["H", 0.1667, 0.1667, 0.3373], ["H", 0.3333, 0.5, 0.3373], ["H", 0.5, 0.8333, 0.3373], ["H", 0.5, 0.3333, 0.3373], ["H", 0.6667, 0.6667, 0.3373], ["H", 0.8333, 0.0, 0.3373], ["H", 0.6667, 0.1667, 0.3373], ["H", 0.8333, 0.5, 0.3373], ["H", 0.0, 0.8333, 0.3373], ["H", 0.0, 0.3333, 0.3373], ["Si", 0.9972, 0.5003, 0.9997], ["Si", 0.1645, 0.8334, 0.9996], ["Si", 0.9977, 0.9978, 0.002], ["Si", 0.1592, 0.3282, 0.9997], ["Si", 0.333, 0.6666, 0.9962], ["Si", 0.332, 0.1757, 0.9965], ["Si", 0.501, 0.5037, 0.001], ["Si", 0.6664, 0.8328, 0.0019], ["Si", 0.4991, 0.9985, 0.9989], ["Si", 0.6649, 0.3331, 0.9998], ["Si", 0.8282, 0.6663, 0.9998], ["Si", 0.8326, 0.164, 0.9994], ["C", 0.1671, 0.667, 0.0123], ["C", 0.333, 0.0051, 0.011], ["C", 0.1666, 0.1665, 0.0137], ["C", 0.3287, 0.498, 0.0119], ["C", 0.4971, 0.8322, 0.013], ["C", 0.4983, 0.3338, 0.0128], ["C", 0.666, 0.667, 0.0156], ["C", 0.832, 0.0005, 0.0148], ["C", 0.6663, 0.1657, 0.0125], ["C", 0.8309, 0.5007, 0.0132], ["C", 0.9972, 0.8307, 0.0135], ["C", 0.9962, 0.333, 0.0135], ["Si", 0.1673, 0.6667, 0.0535], ["Si", 0.3334, 0.0016, 0.0532], ["Si", 0.1677, 0.167, 0.0543], ["Si", 0.3322, 0.5, 0.0535], ["Si", 0.4988, 0.8328, 0.0539], ["Si", 0.4992, 0.3329, 0.0539], ["Si", 0.6668, 0.6666, 0.0551], ["Si", 0.833, 0.0004, 0.0549], ["Si", 0.6668, 0.1662, 0.0539], ["Si", 0.8328, 0.5003, 0.0541], ["Si", 0.9993, 0.8324, 0.0543], ["Si", 0.9993, 0.3333, 0.0542], ["C", 0.1667, 0.5, 0.0678], ["C", 0.3333, 0.8333, 0.0678], ["C", 0.1667, 1.0, 0.0678], ["C", 0.3333, 0.3333, 0.0678], ["C", 0.5, 0.6667, 0.0678], ["C", 0.5, 0.1667, 0.0678], ["C", 0.6667, 0.5, 0.0678], ["C", 0.8333, 0.8333, 0.0678], ["C", 0.6667, 1.0, 0.0678], ["C", 0.8333, 0.3333, 0.0678], ["C", 0.0, 0.6667, 0.0678], ["C", 0.0, 0.1667, 0.0678], ["Si", 0.1667, 0.5, 0.1087], ["Si", 0.3333, 0.8333, 0.1087], ["Si", 0.1667, 1.0, 0.1087], ["Si", 0.3333, 0.3333, 0.1087], ["Si", 0.5, 0.6667, 0.1087], ["Si", 0.5, 0.1667, 0.1087], ["Si", 0.6667, 0.5, 0.1087], ["Si", 0.8333, 0.8333, 0.1087], ["Si", 0.6667, 1.0, 0.1087], ["Si", 0.8333, 0.3333, 0.1087], ["Si", 0.0, 0.6667, 0.1087], ["Si", 0.0, 0.1667, 0.1087], ["C", 0.1667, 0.6667, 0.1223], ["C", 0.3333, 0.0, 0.1223], ["C", 0.1667, 0.1667, 0.1223], ["C", 0.3333, 0.5, 0.1223], ["C", 0.5, 0.8333, 0.1223], ["C", 0.5, 0.3333, 0.1223], ["C", 0.6667, 0.6667, 0.1223], ["C", 0.8333, 0.0, 0.1223], ["C", 0.6667, 0.1667, 0.1223], ["C", 0.8333, 0.5, 0.1223], ["C", 0.0, 0.8333, 0.1223], ["C", 0.0, 0.3333, 0.1223], ["Si", 0.1667, 0.6667, 0.163], ["Si", 0.3333, 0.0, 0.163], ["Si", 0.1667, 0.1667, 0.163], ["Si", 0.3333, 0.5, 0.163], ["Si", 0.5, 0.8333, 0.163], ["Si", 0.5, 0.3333, 0.163], ["Si", 0.6667, 0.6667, 0.163], ["Si", 0.8333, 0.0, 0.163], ["Si", 0.6667, 0.1667, 0.163], ["Si", 0.8333, 0.5, 0.163], ["Si", 0.0, 0.8333, 0.163], ["Si", 0.0, 0.3333, 0.163], ["C", 1.0, 0.5, 0.1765], ["C", 0.1667, 0.8333, 0.1765], ["C", 0.0, 0.0, 0.1765], ["C", 0.1667, 0.3333, 0.1765], ["C", 0.3333, 0.6667, 0.1765], ["C", 0.3333, 0.1667, 0.1765], ["C", 0.5, 0.5, 0.1765], ["C", 0.6667, 0.8333, 0.1765], ["C", 0.5, 1.0, 0.1765], ["C", 0.6667, 0.3333, 0.1765], ["C", 0.8333, 0.6667, 0.1765], ["C", 0.8333, 0.1667, 0.1765], ["Si", 1.0, 0.5, 0.2173], ["Si", 0.1667, 0.8333, 0.2173], ["Si", 0.0, 0.0, 0.2173], ["Si", 0.1667, 0.3333, 0.2173], ["Si", 0.3333, 0.6667, 0.2173], ["Si", 0.3333, 0.1667, 0.2173], ["Si", 0.5, 0.5, 0.2173], ["Si", 0.6667, 0.8333, 0.2173], ["Si", 0.5, 1.0, 0.2173], ["Si", 0.6667, 0.3333, 0.2173], ["Si", 0.8333, 0.6667, 0.2173], ["Si", 0.8333, 0.1667, 0.2173], ["C", 0.1667, 0.6667, 0.2309], ["C", 0.3333, 0.0, 0.2309], ["C", 0.1667, 0.1667, 0.2309], ["C", 0.3333, 0.5, 0.2309], ["C", 0.5, 0.8333, 0.2309], ["C", 0.5, 0.3333, 0.2309], ["C", 0.6667, 0.6667, 0.2309], ["C", 0.8333, 0.0, 0.2309], ["C", 0.6667, 0.1667, 0.2309], ["C", 0.8333, 0.5, 0.2309], ["C", 0.0, 0.8333, 0.2309], ["C", 0.0, 0.3333, 0.2309], ["H", 0.1667, 0.6667, 0.254], ["H", 0.3333, 0.0, 0.254], ["H", 0.1667, 0.1667, 0.254], ["H", 0.3333, 0.5, 0.254], ["H", 0.5, 0.8333, 0.254], ["H", 0.5, 0.3333, 0.254], ["H", 0.6667, 0.6667, 0.254], ["H", 0.8333, 0.0, 0.254], ["H", 0.6667, 0.1667, 0.254], ["H", 0.8333, 0.5, 0.254], ["H", 0.0, 0.8333, 0.254], ["H", 0.0, 0.3333, 0.254], ["O", 0.2065, 0.8708, 0.6265], ["Si", 0.5752, 0.6352, 0.6461], ["O", 0.5921, 0.1637, 0.9182], ["O", 0.059, 0.8905, 0.9171], ["O", 0.015, 0.6911, 0.7205], ["O", 0.7228, 0.4341, 0.8526], ["O", 0.6262, 0.2141, 0.8133], ["O", 0.8756, 0.5215, 0.6735], ["O", 0.8566, 0.0071, 0.676], ["O", 0.5601, 0.9127, 0.9123], ["O", 0.7892, 0.0631, 0.8744], ["O", 0.4745, 0.4427, 0.8075], ["O", 0.35, 0.9621, 0.7924], ["Si", 0.9898, 0.1424, 0.952], ["O", 0.2614, 0.1503, 0.9044], ["Si", 0.426, 0.6173, 0.8637], ["O", 0.5531, 0.918, 0.7656], ["O", 0.4951, 0.0282, 0.6267], ["Si", 0.3608, 0.5272, 0.7417], ["O", 0.0393, 0.2689, 0.6781], ["O", 0.126, 0.2924, 0.9651], ["Zn", 0.4448, 0.6807, 0.9286], ["O", 0.2669, 0.7987, 0.7459], ["O", 0.6981, 0.3746, 0.6284], ["Si", 0.0165, 0.117, 0.6637], ["Si", 0.0035, 0.9899, 0.8342], ["Si", 0.7818, 0.5328, 0.6478], ["O", 0.3373, 0.5459, 0.7753], ["O", 0.4847, 0.5048, 0.6235], ["O", 0.8134, 0.4341, 0.9187], ["O", 0.971, 0.4313, 0.7143], ["Si", 0.354, 0.2804, 0.9277], ["Si", 0.4384, 0.209, 0.7463], ["O", 0.8295, 0.4316, 0.7983], ["Si", 0.7748, 0.357, 0.8313], ["O", 0.7501, 0.5152, 0.723], ["O", 0.2133, 0.4173, 0.7234], ["Si", 0.7462, 0.0423, 0.6948], ["O", 0.9663, 0.1191, 0.8307], ["Si", 0.2706, 0.0933, 0.6953], ["O", 0.3318, 0.2045, 0.9607], ["Si", 0.1799, 0.4141, 0.8993], ["O", 0.8482, 0.151, 0.9636], ["Si", 0.218, 0.0103, 0.7875], ["O", 0.759, 0.1925, 0.7676], ["O", 0.7896, 0.0442, 0.7283], ["Zn", 0.5626, 0.4492, 0.8436], ["Si", 0.4108, 0.9279, 0.7604], ["O", 0.8059, 0.9628, 0.779], ["Si", 0.8983, 0.5331, 0.7086], ["O", 0.0337, 0.9872, 0.8684], ["Si", 0.9296, 0.1956, 0.8576], ["O", 0.5051, 0.9958, 0.9638], ["O", 0.8066, 0.6664, 0.9641], ["Si", 0.6755, 0.6056, 0.7367], ["O", 0.1753, 0.5371, 0.6741], ["O", 0.0278, 0.5109, 0.6251], ["O", 0.3235, 0.9225, 0.9199], ["O", 0.3589, 0.6019, 0.8309], ["Si", 0.4919, 0.0002, 0.9293], ["O", 0.9844, 0.4957, 0.9649], ["O", 0.0034, 0.1103, 0.9181], ["O", 0.0149, 0.059, 0.6298], ["Si", 0.5443, 0.7369, 0.7007], ["Si", 0.3437, 0.0194, 0.6392], ["O", 0.0959, 0.8789, 0.7681], ["Si", 0.0984, 0.4099, 0.699], ["O", 0.8799, 0.3038, 0.8439], ["O", 0.6198, 0.6785, 0.9196], ["O", 0.8323, 0.1776, 0.6257], ["O", 0.5257, 0.3612, 0.9205], ["O", 0.3043, 0.159, 0.769], ["Si", 0.7016, 0.2919, 0.7817], ["O", 0.2945, 0.5829, 0.8879], ["O", 0.0809, 0.6645, 0.9188], ["Si", 0.7607, 0.8021, 0.7916], ["O", 0.0498, 0.4109, 0.9175], ["Si", 0.1335, 0.827, 0.7376], ["O", 0.3416, 0.1585, 0.625], ["O", 0.4195, 0.6796, 0.7247], ["O", 0.2879, 0.3863, 0.92], ["O", 0.5883, 0.8974, 0.691], ["Zn", 0.475, 0.0237, 0.8265], ["Si", 0.9792, 0.5022, 0.9303], ["O", 0.6608, 0.327, 0.965], ["O", 0.1543, 0.8338, 0.9649], ["O", 0.1742, 0.3746, 0.6261], ["O", 0.5934, 0.3178, 0.7614], ["O", 0.878, 0.8427, 0.818], ["Si", 0.4396, 0.5702, 0.8042], ["O", 0.655, 0.7884, 0.6276], ["Si", 0.6643, 0.6734, 0.9518], ["O", 0.4574, 0.0679, 0.7407], ["Zn", 0.7014, 0.1986, 0.6489], ["O", 0.7286, 0.1775, 0.6868], ["O", 0.6736, 0.5786, 0.6619], ["O", 0.9936, 0.0063, 0.967], ["Si", 0.1563, 0.8283, 0.9305], ["O", 0.4779, 0.6395, 0.6718], ["O", 0.3871, 0.2322, 0.7144], ["O", 0.6807, 0.7236, 0.7133], ["Si", 0.172, 0.517, 0.6398], ["O", 0.8659, 0.6612, 0.6245], ["O", 0.3339, 0.6691, 0.9614], ["Si", 0.6143, 0.9452, 0.878], ["O", 0.6725, 0.8182, 0.967], ["O", 0.1565, 0.0278, 0.8175], ["Si", 0.6509, 0.3259, 0.9303], ["O", 0.3567, 0.0421, 0.6732], ["O", 0.3144, 0.6565, 0.6253], ["Si", 0.729, 0.0314, 0.7603], ["O", 0.0876, 0.2973, 0.8735], ["O", 0.1774, 0.9608, 0.7165], ["O", 0.159, 0.1179, 0.6766], ["O", 0.4981, 0.4946, 0.7402], ["O", 0.5623, 0.7835, 0.8661], ["O", 0.7631, 0.6969, 0.7654], ["O", 0.5216, 0.0058, 0.8622], ["Si", 0.0888, 0.0366, 0.9016], ["O", 0.4649, 0.4959, 0.8699], ["O", 0.5949, 0.7255, 0.8016], ["O", 0.5228, 0.5274, 0.9662]]}, "structure_after_r2scan": {"lattice_angstrom": [[9.228, 5.328, 0.0], [-9.228, 5.328, 0.0], [0.0, 0.0, 46.345]], "sites_fractional": [["Si", 0.0052, 0.5016, 0.5902], ["Si", 0.1724, 0.8393, 0.5911], ["Si", 0.0026, 0.0117, 0.595], ["Si", 0.1695, 0.3406, 0.5911], ["Si", 0.3327, 0.6683, 0.5908], ["Si", 0.3359, 0.1692, 0.5904], ["Si", 0.4984, 0.5011, 0.589], ["Si", 0.6676, 0.8268, 0.5932], ["Si", 0.5031, 0.0058, 0.5907], ["Si", 0.6731, 0.3423, 0.5915], ["Si", 0.8426, 0.6693, 0.5903], ["Si", 0.8349, 0.1692, 0.5921], ["C", 0.1685, 0.6716, 0.5772], ["C", 0.3368, 0.0033, 0.5765], ["C", 0.1692, 0.172, 0.5791], ["C", 0.3346, 0.5042, 0.5763], ["C", 0.5034, 0.8361, 0.5798], ["C", 0.5031, 0.3357, 0.578], ["C", 0.6714, 0.6661, 0.5775], ["C", 0.8326, 0.9988, 0.5797], ["C", 0.6689, 0.1724, 0.5784], ["C", 0.8387, 0.5021, 0.577], ["C", 0.0051, 0.8429, 0.5798], ["C", 0.0013, 0.3339, 0.577], ["Si", 0.1669, 0.6675, 0.5368], ["Si", 0.3338, 0.0002, 0.5364], ["Si", 0.1663, 0.1673, 0.5375], ["Si", 0.3328, 0.5005, 0.5364], ["Si", 0.5007, 0.8337, 0.5376], ["Si", 0.5007, 0.3333, 0.5369], ["Si", 0.6679, 0.6669, 0.5369], ["Si", 0.8332, 0.9991, 0.538], ["Si", 0.667, 0.168, 0.5372], ["Si", 0.8341, 0.4996, 0.5366], ["Si", 0.0009, 0.8359, 0.5377], ["Si", 0.0001, 0.3331, 0.5369], ["C", 0.1667, 0.5, 0.5235], ["C", 0.3333, 0.8333, 0.5235], ["C", 0.1667, 1.0, 0.5235], ["C", 0.3333, 0.3333, 0.5235], ["C", 0.5, 0.6667, 0.5235], ["C", 0.5, 0.1667, 0.5235], ["C", 0.6667, 0.5, 0.5235], ["C", 0.8333, 0.8333, 0.5235], ["C", 0.6667, 1.0, 0.5235], ["C", 0.8333, 0.3333, 0.5235], ["C", 0.0, 0.6667, 0.5235], ["C", 0.0, 0.1667, 0.5235], ["Si", 0.1667, 0.5, 0.4827], ["Si", 0.3333, 0.8333, 0.4827], ["Si", 0.1667, 1.0, 0.4827], ["Si", 0.3333, 0.3333, 0.4827], ["Si", 0.5, 0.6667, 0.4827], ["Si", 0.5, 0.1667, 0.4827], ["Si", 0.6667, 0.5, 0.4827], ["Si", 0.8333, 0.8333, 0.4827], ["Si", 0.6667, 1.0, 0.4827], ["Si", 0.8333, 0.3333, 0.4827], ["Si", 0.0, 0.6667, 0.4827], ["Si", 0.0, 0.1667, 0.4827], ["C", 0.1667, 0.6667, 0.469], ["C", 0.3333, 0.0, 0.469], ["C", 0.1667, 0.1667, 0.469], ["C", 0.3333, 0.5, 0.469], ["C", 0.5, 0.8333, 0.469], ["C", 0.5, 0.3333, 0.469], ["C", 0.6667, 0.6667, 0.469], ["C", 0.8333, 0.0, 0.469], ["C", 0.6667, 0.1667, 0.469], ["C", 0.8333, 0.5, 0.469], ["C", 0.0, 0.8333, 0.469], ["C", 0.0, 0.3333, 0.469], ["Si", 0.1667, 0.6667, 0.4283], ["Si", 0.3333, 0.0, 0.4283], ["Si", 0.1667, 0.1667, 0.4283], ["Si", 0.3333, 0.5, 0.4283], ["Si", 0.5, 0.8333, 0.4283], ["Si", 0.5, 0.3333, 0.4283], ["Si", 0.6667, 0.6667, 0.4283], ["Si", 0.8333, 0.0, 0.4283], ["Si", 0.6667, 0.1667, 0.4283], ["Si", 0.8333, 0.5, 0.4283], ["Si", 0.0, 0.8333, 0.4283], ["Si", 0.0, 0.3333, 0.4283], ["C", 1.0, 0.5, 0.4149], ["C", 0.1667, 0.8333, 0.4149], ["C", 0.0, 0.0, 0.4149], ["C", 0.1667, 0.3333, 0.4149], ["C", 0.3333, 0.6667, 0.4149], ["C", 0.3333, 0.1667, 0.4149], ["C", 0.5, 0.5, 0.4149], ["C", 0.6667, 0.8333, 0.4149], ["C", 0.5, 1.0, 0.4149], ["C", 0.6667, 0.3333, 0.4149], ["C", 0.8333, 0.6667, 0.4149], ["C", 0.8333, 0.1667, 0.4149], ["Si", 1.0, 0.5, 0.374], ["Si", 0.1667, 0.8333, 0.374], ["Si", 0.0, 0.0, 0.374], ["Si", 0.1667, 0.3333, 0.374], ["Si", 0.3333, 0.6667, 0.374], ["Si", 0.3333, 0.1667, 0.374], ["Si", 0.5, 0.5, 0.374], ["Si", 0.6667, 0.8333, 0.374], ["Si", 0.5, 1.0, 0.374], ["Si", 0.6667, 0.3333, 0.374], ["Si", 0.8333, 0.6667, 0.374], ["Si", 0.8333, 0.1667, 0.374], ["C", 0.1667, 0.6667, 0.3604], ["C", 0.3333, 0.0, 0.3604], ["C", 0.1667, 0.1667, 0.3604], ["C", 0.3333, 0.5, 0.3604], ["C", 0.5, 0.8333, 0.3604], ["C", 0.5, 0.3333, 0.3604], ["C", 0.6667, 0.6667, 0.3604], ["C", 0.8333, 0.0, 0.3604], ["C", 0.6667, 0.1667, 0.3604], ["C", 0.8333, 0.5, 0.3604], ["C", 0.0, 0.8333, 0.3604], ["C", 0.0, 0.3333, 0.3604], ["H", 0.1667, 0.6667, 0.3373], ["H", 0.3333, 0.0, 0.3373], ["H", 0.1667, 0.1667, 0.3373], ["H", 0.3333, 0.5, 0.3373], ["H", 0.5, 0.8333, 0.3373], ["H", 0.5, 0.3333, 0.3373], ["H", 0.6667, 0.6667, 0.3373], ["H", 0.8333, 0.0, 0.3373], ["H", 0.6667, 0.1667, 0.3373], ["H", 0.8333, 0.5, 0.3373], ["H", 0.0, 0.8333, 0.3373], ["H", 0.0, 0.3333, 0.3373], ["Si", 0.9956, 0.4964, 1.0], ["Si", 0.1628, 0.8294, 0.0], ["Si", 0.9966, 0.9947, 0.0026], ["Si", 0.1576, 0.3245, 1.0], ["Si", 0.3312, 0.6629, 0.9968], ["Si", 0.33, 0.171, 0.9972], ["Si", 0.4997, 0.5, 0.0013], ["Si", 0.665, 0.8296, 0.0021], ["Si", 0.4972, 0.9949, 0.9993], ["Si", 0.663, 0.3294, 1.0], ["Si", 0.8276, 0.6634, 0.0003], ["Si", 0.8313, 0.1608, 0.9998], ["C", 0.1652, 0.6634, 0.0125], ["C", 0.3314, 0.0012, 0.0113], ["C", 0.1654, 0.1636, 0.0141], ["C", 0.3277, 0.4946, 0.012], ["C", 0.4963, 0.8295, 0.0131], ["C", 0.4971, 0.3307, 0.013], ["C", 0.6647, 0.6642, 0.0157], ["C", 0.8305, 0.9971, 0.0149], ["C", 0.6646, 0.1626, 0.0125], ["C", 0.8296, 0.4973, 0.0131], ["C", 0.9966, 0.8281, 0.0138], ["C", 0.9953, 0.3304, 0.0136], ["Si", 0.1669, 0.6659, 0.0536], ["Si", 0.3331, 0.001, 0.0533], ["Si", 0.1675, 0.1665, 0.0544], ["Si", 0.3318, 0.4991, 0.0535], ["Si", 0.4987, 0.8322, 0.0539], ["Si", 0.4989, 0.3324, 0.054], ["Si", 0.6666, 0.6662, 0.0552], ["Si", 0.8325, 0.9997, 0.0549], ["Si", 0.6667, 0.1657, 0.0538], ["Si", 0.8325, 0.4997, 0.0541], ["Si", 0.999, 0.8319, 0.0545], ["Si", 0.9991, 0.3328, 0.0542], ["C", 0.1667, 0.5, 0.0678], ["C", 0.3333, 0.8333, 0.0678], ["C", 0.1667, 1.0, 0.0678], ["C", 0.3333, 0.3333, 0.0678], ["C", 0.5, 0.6667, 0.0678], ["C", 0.5, 0.1667, 0.0678], ["C", 0.6667, 0.5, 0.0678], ["C", 0.8333, 0.8333, 0.0678], ["C", 0.6667, 1.0, 0.0678], ["C", 0.8333, 0.3333, 0.0678], ["C", 0.0, 0.6667, 0.0678], ["C", 0.0, 0.1667, 0.0678], ["Si", 0.1667, 0.5, 0.1087], ["Si", 0.3333, 0.8333, 0.1087], ["Si", 0.1667, 1.0, 0.1087], ["Si", 0.3333, 0.3333, 0.1087], ["Si", 0.5, 0.6667, 0.1087], ["Si", 0.5, 0.1667, 0.1087], ["Si", 0.6667, 0.5, 0.1087], ["Si", 0.8333, 0.8333, 0.1087], ["Si", 0.6667, 1.0, 0.1087], ["Si", 0.8333, 0.3333, 0.1087], ["Si", 0.0, 0.6667, 0.1087], ["Si", 0.0, 0.1667, 0.1087], ["C", 0.1667, 0.6667, 0.1223], ["C", 0.3333, 0.0, 0.1223], ["C", 0.1667, 0.1667, 0.1223], ["C", 0.3333, 0.5, 0.1223], ["C", 0.5, 0.8333, 0.1223], ["C", 0.5, 0.3333, 0.1223], ["C", 0.6667, 0.6667, 0.1223], ["C", 0.8333, 0.0, 0.1223], ["C", 0.6667, 0.1667, 0.1223], ["C", 0.8333, 0.5, 0.1223], ["C", 0.0, 0.8333, 0.1223], ["C", 0.0, 0.3333, 0.1223], ["Si", 0.1667, 0.6667, 0.163], ["Si", 0.3333, 0.0, 0.163], ["Si", 0.1667, 0.1667, 0.163], ["Si", 0.3333, 0.5, 0.163], ["Si", 0.5, 0.8333, 0.163], ["Si", 0.5, 0.3333, 0.163], ["Si", 0.6667, 0.6667, 0.163], ["Si", 0.8333, 0.0, 0.163], ["Si", 0.6667, 0.1667, 0.163], ["Si", 0.8333, 0.5, 0.163], ["Si", 0.0, 0.8333, 0.163], ["Si", 0.0, 0.3333, 0.163], ["C", 1.0, 0.5, 0.1765], ["C", 0.1667, 0.8333, 0.1765], ["C", 0.0, 0.0, 0.1765], ["C", 0.1667, 0.3333, 0.1765], ["C", 0.3333, 0.6667, 0.1765], ["C", 0.3333, 0.1667, 0.1765], ["C", 0.5, 0.5, 0.1765], ["C", 0.6667, 0.8333, 0.1765], ["C", 0.5, 1.0, 0.1765], ["C", 0.6667, 0.3333, 0.1765], ["C", 0.8333, 0.6667, 0.1765], ["C", 0.8333, 0.1667, 0.1765], ["Si", 1.0, 0.5, 0.2173], ["Si", 0.1667, 0.8333, 0.2173], ["Si", 0.0, 0.0, 0.2173], ["Si", 0.1667, 0.3333, 0.2173], ["Si", 0.3333, 0.6667, 0.2173], ["Si", 0.3333, 0.1667, 0.2173], ["Si", 0.5, 0.5, 0.2173], ["Si", 0.6667, 0.8333, 0.2173], ["Si", 0.5, 1.0, 0.2173], ["Si", 0.6667, 0.3333, 0.2173], ["Si", 0.8333, 0.6667, 0.2173], ["Si", 0.8333, 0.1667, 0.2173], ["C", 0.1667, 0.6667, 0.2309], ["C", 0.3333, 0.0, 0.2309], ["C", 0.1667, 0.1667, 0.2309], ["C", 0.3333, 0.5, 0.2309], ["C", 0.5, 0.8333, 0.2309], ["C", 0.5, 0.3333, 0.2309], ["C", 0.6667, 0.6667, 0.2309], ["C", 0.8333, 0.0, 0.2309], ["C", 0.6667, 0.1667, 0.2309], ["C", 0.8333, 0.5, 0.2309], ["C", 0.0, 0.8333, 0.2309], ["C", 0.0, 0.3333, 0.2309], ["H", 0.1667, 0.6667, 0.254], ["H", 0.3333, 0.0, 0.254], ["H", 0.1667, 0.1667, 0.254], ["H", 0.3333, 0.5, 0.254], ["H", 0.5, 0.8333, 0.254], ["H", 0.5, 0.3333, 0.254], ["H", 0.6667, 0.6667, 0.254], ["H", 0.8333, 0.0, 0.254], ["H", 0.6667, 0.1667, 0.254], ["H", 0.8333, 0.5, 0.254], ["H", 0.0, 0.8333, 0.254], ["H", 0.0, 0.3333, 0.254], ["O", 0.2029, 0.864, 0.6265], ["Si", 0.5746, 0.6293, 0.6463], ["O", 0.591, 0.152, 0.9188], ["O", 0.0506, 0.8751, 0.9183], ["O", 0.9998, 0.6573, 0.7235], ["O", 0.7155, 0.4101, 0.8544], ["O", 0.6111, 0.1901, 0.815], ["O", 0.8695, 0.5081, 0.6737], ["O", 0.8408, 0.9862, 0.6762], ["O", 0.5525, 0.8969, 0.9133], ["O", 0.7808, 0.0388, 0.8752], ["O", 0.4647, 0.4131, 0.8095], ["O", 0.3397, 0.9332, 0.7937], ["Si", 0.9862, 0.1354, 0.9523], ["O", 0.2527, 0.1327, 0.9049], ["Si", 0.4153, 0.5961, 0.8638], ["O", 0.5438, 0.8891, 0.7662], ["O", 0.4926, 0.0227, 0.627], ["Si", 0.3485, 0.4962, 0.7421], ["O", 0.0331, 0.2462, 0.6779], ["O", 0.1221, 0.2852, 0.9654], ["Zn", 0.4433, 0.6706, 0.9302], ["O", 0.2555, 0.7659, 0.7481], ["O", 0.6949, 0.3679, 0.6286], ["Si", 0.0031, 0.0916, 0.6641], ["Si", 0.9909, 0.9625, 0.835], ["Si", 0.7798, 0.5256, 0.6478], ["O", 0.3248, 0.5102, 0.7759], ["O", 0.4851, 0.4991, 0.6239], ["O", 0.8089, 0.4239, 0.9193], ["O", 0.9584, 0.4034, 0.7135], ["Si", 0.3466, 0.2649, 0.9279], ["Si", 0.4255, 0.1782, 0.7473], ["O", 0.816, 0.4046, 0.7994], ["Si", 0.7626, 0.3315, 0.8324], ["O", 0.7354, 0.4844, 0.7229], ["O", 0.2001, 0.3896, 0.7237], ["Si", 0.7332, 0.023, 0.6956], ["O", 0.9546, 0.0921, 0.8311], ["Si", 0.2552, 0.0621, 0.6963], ["O", 0.3275, 0.1961, 0.9611], ["Si", 0.1699, 0.3953, 0.8991], ["O", 0.8456, 0.1454, 0.964], ["Si", 0.207, 0.9805, 0.7887], ["O", 0.7464, 0.1609, 0.771], ["O", 0.7842, 0.0326, 0.7289], ["Zn", 0.5568, 0.428, 0.8456], ["Si", 0.4002, 0.8976, 0.7617], ["O", 0.7958, 0.9305, 0.7783], ["Si", 0.886, 0.5061, 0.7088], ["O", 0.023, 0.9654, 0.8692], ["Si", 0.9196, 0.1707, 0.858], ["O", 0.4997, 0.9875, 0.9642], ["O", 0.8065, 0.6627, 0.9646], ["Si", 0.6638, 0.5764, 0.7371], ["O", 0.1683, 0.5169, 0.6746], ["O", 0.0261, 0.5052, 0.6256], ["O", 0.3188, 0.9119, 0.9202], ["O", 0.3497, 0.5754, 0.8309], ["Si", 0.4871, 0.9888, 0.9298], ["O", 0.9816, 0.4864, 0.9651], ["O", 0.9969, 0.097, 0.9186], ["O", 0.0086, 0.0429, 0.6302], ["Si", 0.5346, 0.7147, 0.7022], ["Si", 0.34, 0.0119, 0.6391], ["O", 0.086, 0.8503, 0.7691], ["Si", 0.0894, 0.3863, 0.6986], ["O", 0.8671, 0.2764, 0.8443], ["O", 0.6179, 0.6704, 0.9199], ["O", 0.8312, 0.1714, 0.6263], ["O", 0.5179, 0.3451, 0.9204], ["O", 0.2946, 0.1305, 0.7708], ["Si", 0.6882, 0.2634, 0.7832], ["O", 0.2821, 0.5618, 0.8871], ["O", 0.0789, 0.6524, 0.9192], ["Si", 0.75, 0.7712, 0.7917], ["O", 0.0414, 0.3949, 0.9175], ["Si", 0.1236, 0.795, 0.739], ["O", 0.3388, 0.1525, 0.6256], ["O", 0.4073, 0.65, 0.7257], ["O", 0.2783, 0.3689, 0.92], ["O", 0.5754, 0.8769, 0.6949], ["Zn", 0.462, 0.9975, 0.8279], ["Si", 0.9749, 0.49, 0.9306], ["O", 0.6551, 0.3193, 0.9652], ["O", 0.1511, 0.824, 0.9654], ["O", 0.172, 0.367, 0.6262], ["O", 0.5812, 0.2877, 0.7622], ["O", 0.8649, 0.8147, 0.8188], ["Si", 0.4288, 0.5392, 0.8046], ["O", 0.6521, 0.7832, 0.6281], ["Si", 0.6645, 0.6684, 0.9521], ["O", 0.4449, 0.0373, 0.742], ["Zn", 0.6965, 0.1883, 0.6488], ["O", 0.7132, 0.1559, 0.6868], ["O", 0.6745, 0.5745, 0.6623], ["O", 0.9915, 0.001, 0.9676], ["Si", 0.152, 0.8159, 0.931], ["O", 0.4748, 0.627, 0.6722], ["O", 0.3688, 0.1999, 0.7161], ["O", 0.6699, 0.7003, 0.7152], ["Si", 0.1691, 0.5081, 0.6399], ["O", 0.8656, 0.6556, 0.6249], ["O", 0.3308, 0.6628, 0.962], ["Si", 0.6051, 0.9253, 0.8789], ["O", 0.6705, 0.8126, 0.9672], ["O", 0.1434, 0.9966, 0.8186], ["Si", 0.6459, 0.3145, 0.9306], ["O", 0.3491, 0.0266, 0.6733], ["O", 0.3114, 0.6496, 0.6261], ["Si", 0.7195, 0.0042, 0.7608], ["O", 0.0767, 0.2749, 0.8737], ["O", 0.171, 0.9247, 0.7167], ["O", 0.1347, 0.079, 0.679], ["O", 0.4867, 0.4649, 0.7406], ["O", 0.5477, 0.764, 0.8664], ["O", 0.7522, 0.6624, 0.7663], ["O", 0.5162, 0.9917, 0.8637], ["Si", 0.0796, 0.0198, 0.9024], ["O", 0.46, 0.4798, 0.871], ["O", 0.5838, 0.6947, 0.8016], ["O", 0.5228, 0.5227, 0.9665]]}, "definitions": "The barrier for holes is the channel's valence edge less the insulator's, and that for electrons is the insulator's conduction edge less the channel's. By our own rule, the glass's valence edge passes over one filled level for every 20 anions, which in oxides usually puts it 0.2 to 0.7 eV under the highest, and with nitrogen can put it further. Its conduction edge passes over up to as many empty levels that are spread over fewer than ten atoms.", "run_times": ["r²SCAN and HSE06 on the channel's crystal (8 atoms): 8 s on 16 vCPUs (Intel Xeon).", "melt, quench and vibrations of the glass with PET-MAD, 6 runs (116 atoms): 1,247 to 2,965 s each on 4 vCPUs (AMD EPYC, Intel Xeon).", "r²SCAN relaxation of the glass in the DFT code, 6 runs (116 atoms): 167 to 259 s each on 16 vCPUs (AMD EPYC, Intel Xeon).", "levels of the glass in the DFT code, once with HSE06 and twice with dielectric-dependent PBE0, 6 runs (116 atoms): 216 to 389 s each on 16 vCPUs (AMD EPYC, Intel Xeon).", "melt and quench of the insulator on the channel with PET-MAD, 10 runs (290 atoms): 1,285 to 1,750 s each on 16 vCPUs (AMD EPYC).", "r²SCAN relaxation of the stack in the DFT code, 10 runs (386 atoms): 127 to 321 s each on 16 vCPUs (AMD EPYC, Intel Xeon)."]}